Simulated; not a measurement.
{"material": "amorphous Nb₀.₇Pr₀.₃O₁.₆N₀.₄ on GaN", "family": "amorphous insulators on GaN and silicon carbide", "design": {"channel": "GaN", "host": "Nb", "guest": "Pr", "share": 0.3, "nitrogen": 0.2}, "what": "one cell of amorphous Nb₀.₇Pr₀.₃O₁.₆N₀.₄", "formula": "Nb23Pr10N13O53", "method": "Quenched from the melt with the learned potential PET-MAD, which also gave the vibrations, and relaxed with its cell in r²SCAN (our DFT code). The gap with vibrations is from one snapshot, so its difference from the gap at rest is noisy. A gap is at Γ. It passes over one filled level for every 20 anions, and up to as many empty ones that are spread over fewer than ten atoms. The optical permittivity is from r²SCAN in VASP.", "check_against_measurements": {"summary": "Barriers for holes were compared with 18 photoemission values from three groups, mostly of simple oxides on GaN. A change of insulator within one group's values was 0.63 eV off, against 1.03 eV for predicting no change, but among the metal oxides alone it was hardly better than predicting no change. Barriers for electrons failed the same check (1.6 eV off, no better than no change), and oxynitrides, the interface's own dipole and the other properties are unchecked.", "properties": {"barrier for holes": {"bar": "missed, with an error in a change of 0.63 eV, where 0.5 was allowed and predicting no change gives 1.03", "least_change_taken_as_resolved": "0.65 eV"}}, "failed": {"barrier for electrons": "an error in a change of 1.63 eV, against a bar of 0.50 and 1.60 for predicting no change"}}, "known_limit": "Against 12 measured cases on GaN and SiC, ten of this method's conduction edges were within about 0.8 eV, as often high as low. MgO's was about 3 eV too low, and that of an oxide of Al and Ti 1.5 eV too high. So a change in the barrier for electrons between insulators was no better than predicting none. Where our DFT code holds a lanthanide's 4f shell in the core, it uses pslibrary's PAW files with an added f projector. That projector was set by agreement with VASP, so a repeat in VASP isn't wholly independent.", "caveats": ["The learned potential treated Pr as La. DFT has Pr with its 4f shell in the core, so the edges leave out any 4f levels.", "By our own rule, a cell is partly crystallised if its cations' strongest Bragg peak is over half a perfect crystal's. Glassy ones have 0.15 to 0.4 of it, and some lie between.", "The hybrid's gaps of these glasses can miss those of real films by about 2 eV either way. Silica's is 9.9 eV against a measured 8.9 (Afanas'ev and Stesmans, 2000), and MgO's barriers on GaN are 2.3 eV for holes and 0.1 for electrons, against a measured 1.2 and 2.8 (Supardan and colleagues, 2019)."], "quench_ps": 13.8, "partly_crystallised": false, "gap_ev": {"r2scan": 2.572, "hse06": 3.395, "dielectric_dependent_pbe0": 3.833, "dielectric_dependent_pbe0_with_vibrations": 3.807}, "cations": {"Nb": {"anions_around": 5.478, "median_bond_angstrom": 1.974}, "Pr": {"anions_around": 7.6, "median_bond_angstrom": 2.534}}, "largest_force_left_ev_angstrom": 0.182, "structure_from_learned_potential": {"lattice_angstrom": [[11.656, 0.0, 0.0], [0.0, 11.656, 0.0], [0.0, 0.0, 11.656]], "sites_fractional": [["Nb", 0.6506, 0.4098, 0.0958], ["Nb", 0.599, 0.0747, 0.84], ["Nb", 0.4612, 0.8502, 0.759], ["Pr", 0.6199, 0.803, 0.1848], ["Pr", 0.258, 0.6054, 0.3023], ["O", 0.2556, 0.9686, 0.0889], ["O", 0.3215, 0.405, 0.9004], ["Nb", 0.4359, 0.3191, 0.821], ["O", 0.6261, 0.5707, 0.102], ["O", 0.6251, 0.1259, 0.6964], ["O", 0.0981, 0.1976, 0.4231], ["N", 0.7808, 0.1097, 0.2846], ["O", 0.5137, 0.7747, 0.623], ["Nb", 0.7962, 0.1048, 0.1226], ["O", 0.3502, 0.856, 0.4261], ["O", 0.6427, 0.6228, 0.8802], ["O", 0.0619, 0.2054, 0.8331], ["O", 0.4104, 0.5047, 0.1998], ["Pr", 0.0803, 0.6006, 0.9975], ["N", 0.583, 0.9415, 0.332], ["O", 0.188, 0.9744, 0.844], ["O", 0.2574, 0.6328, 0.0772], ["Nb", 0.9167, 0.7443, 0.726], ["O", 0.7127, 0.5363, 0.6729], ["Nb", 0.2759, 0.8136, 0.1003], ["N", 0.9773, 0.5567, 0.6459], ["Pr", 0.8766, 0.2831, 0.9161], ["Nb", 0.8658, 0.7801, 0.419], ["O", 0.4335, 0.7741, 0.107], ["O", 0.794, 0.782, 0.2818], ["O", 0.1637, 0.3966, 0.7131], ["O", 0.3594, 0.0929, 0.5785], ["O", 0.8, 0.9271, 0.4747], ["O", 0.5009, 0.4685, 0.7557], ["N", 0.9008, 0.9685, 0.0463], ["Pr", 0.0592, 0.2433, 0.62], ["Nb", 0.4154, 0.3812, 0.3075], ["O", 0.8841, 0.1553, 0.6805], ["O", 0.9378, 0.1817, 0.0745], ["N", 0.8264, 0.7124, 0.5809], ["Nb", 0.6578, 0.4708, 0.8097], ["O", 0.4349, 0.0164, 0.7905], ["O", 0.2169, 0.7889, 0.2433], ["O", 0.7663, 0.4543, 0.9547], ["Nb", 0.1351, 0.5443, 0.6429], ["Nb", 0.1717, 0.3115, 0.8941], ["Pr", 0.7517, 0.3165, 0.3532], ["O", 0.606, 0.9071, 0.8406], ["Nb", 0.8375, 0.546, 0.5452], ["O", 0.5535, 0.7161, 0.4013], ["N", 0.3021, 0.8778, 0.6852], ["Nb", 0.7839, 0.6351, 0.9754], ["O", 0.4623, 0.2465, 0.415], ["O", 0.7517, 0.0909, 0.8927], ["O", 0.0142, 0.8223, 0.4072], ["O", 0.8554, 0.3527, 0.5555], ["O", 0.784, 0.4443, 0.1981], ["Pr", 0.5416, 0.5725, 0.5472], ["Nb", 0.1144, 0.3362, 0.3577], ["O", 0.6773, 0.9949, 0.0741], ["N", 0.3742, 0.7597, 0.8607], ["N", 0.9043, 0.6557, 0.8646], ["O", 0.5481, 0.405, 0.9572], ["O", 0.9584, 0.3668, 0.3001], ["O", 0.573, 0.346, 0.2253], ["Nb", 0.7878, 0.92, 0.9504], ["Pr", 0.1734, 0.8654, 0.5139], ["Nb", 0.9252, 0.5252, 0.2476], ["O", 0.1529, 0.7978, 0.9681], ["O", 0.4698, 0.2812, 0.6609], ["N", 0.8951, 0.5959, 0.3924], ["O", 0.4036, 0.4861, 0.4275], ["O", 0.5582, 0.9995, 0.5368], ["N", 0.7213, 0.3209, 0.7742], ["N", 0.7423, 0.78, 0.0238], ["O", 0.1776, 0.6319, 0.7862], ["O", 0.0535, 0.4108, 0.9427], ["O", 0.2007, 0.6461, 0.5316], ["Nb", 0.7625, 0.2392, 0.6369], ["Nb", 0.4975, 0.1661, 0.5487], ["Nb", 0.2143, 0.7971, 0.81], ["Pr", 0.0935, 0.0503, 0.0094], ["N", 0.6775, 0.1845, 0.4948], ["O", 0.6964, 0.4871, 0.46], ["O", 0.0845, 0.5385, 0.2223], ["O", 0.0662, 0.8045, 0.6974], ["N", 0.2594, 0.348, 0.2829], ["O", 0.7252, 0.2513, 0.073], ["Nb", 0.502, 0.8589, 0.4562], ["Nb", 0.6972, 0.031, 0.4094], ["O", 0.1463, 0.0563, 0.6259], ["Nb", 0.2716, 0.0516, 0.7242], ["O", 0.1958, 0.2282, 0.0201], ["Pr", 0.4357, 0.5856, 0.0006], ["O", 0.1223, 0.4234, 0.4899], ["O", 0.8513, 0.8734, 0.7958], ["O", 0.5076, 0.198, 0.9005], ["O", 0.9013, 0.6058, 0.1026], ["O", 0.2979, 0.2111, 0.7907]]}, "structure_after_r2scan": {"lattice_angstrom": [[11.6, -0.093, 0.268], [-0.093, 11.774, -0.011], [0.268, -0.011, 11.261]], "sites_fractional": [["Nb", 0.6633, 0.3938, 0.0793], ["Nb", 0.6056, 0.0805, 0.8511], ["Nb", 0.4808, 0.8498, 0.7607], ["Pr", 0.5844, 0.6955, 0.2469], ["Pr", 0.2472, 0.5853, 0.3245], ["O", 0.2366, 0.9505, 0.107], ["O", 0.3239, 0.4077, 0.9222], ["Nb", 0.4398, 0.3235, 0.8288], ["O", 0.6384, 0.562, 0.0971], ["O", 0.6032, 0.1437, 0.6957], ["O", 0.1151, 0.1919, 0.4084], ["N", 0.7491, 0.1135, 0.266], ["O", 0.5339, 0.7846, 0.6169], ["Nb", 0.8001, 0.1145, 0.1042], ["O", 0.3388, 0.9304, 0.4172], ["O", 0.6519, 0.638, 0.8767], ["O", 0.0853, 0.1945, 0.8416], ["O", 0.4296, 0.5375, 0.2212], ["Pr", 0.079, 0.5937, 0.0017], ["N", 0.5882, 0.9027, 0.3358], ["O", 0.2006, 0.9651, 0.8519], ["O", 0.2556, 0.6328, 0.0866], ["Nb", 0.9262, 0.7604, 0.7396], ["O", 0.6973, 0.5487, 0.6457], ["Nb", 0.278, 0.8016, 0.1245], ["N", 0.9819, 0.5278, 0.6649], ["Pr", 0.8936, 0.2963, 0.8847], ["Nb", 0.8612, 0.7762, 0.432], ["O", 0.4364, 0.7715, 0.1173], ["O", 0.7635, 0.7341, 0.3189], ["O", 0.1955, 0.3981, 0.7003], ["O", 0.3528, 0.1324, 0.5904], ["O", 0.8042, 0.9326, 0.4597], ["O", 0.4927, 0.4925, 0.7664], ["N", 0.8837, 0.9746, 0.0511], ["Pr", 0.1177, 0.2312, 0.614], ["Nb", 0.4291, 0.3993, 0.3164], ["O", 0.9252, 0.2265, 0.6727], ["O", 0.9386, 0.1931, 0.0637], ["N", 0.8495, 0.7168, 0.5967], ["Nb", 0.6555, 0.4867, 0.8006], ["O", 0.4475, 0.0125, 0.7938], ["O", 0.2271, 0.7767, 0.2798], ["O", 0.7741, 0.4643, 0.935], ["Nb", 0.1438, 0.5364, 0.6462], ["Nb", 0.1848, 0.2994, 0.9189], ["Pr", 0.7108, 0.3259, 0.3645], ["O", 0.6219, 0.9085, 0.8368], ["Nb", 0.8547, 0.5319, 0.5638], ["O", 0.4497, 0.7117, 0.4142], ["N", 0.3219, 0.8734, 0.6732], ["Nb", 0.7781, 0.6404, 0.9916], ["O", 0.5011, 0.2682, 0.4152], ["O", 0.7658, 0.1223, 0.8128], ["O", 0.0082, 0.8169, 0.3878], ["O", 0.811, 0.377, 0.5381], ["O", 0.7873, 0.4192, 0.1885], ["Pr", 0.5099, 0.5713, 0.553], ["Nb", 0.1198, 0.3284, 0.3375], ["O", 0.6733, 0.0352, 0.0104], ["N", 0.3836, 0.7538, 0.8595], ["N", 0.9075, 0.67, 0.8794], ["O", 0.5518, 0.4113, 0.9493], ["O", 0.9549, 0.3499, 0.3022], ["O", 0.5615, 0.3401, 0.198], ["Nb", 0.7735, 0.9051, 0.9561], ["Pr", 0.1694, 0.8537, 0.496], ["Nb", 0.9244, 0.504, 0.2522], ["O", 0.1555, 0.7855, 0.9727], ["O", 0.4732, 0.3092, 0.6605], ["N", 0.899, 0.5763, 0.4025], ["O", 0.3686, 0.4746, 0.4543], ["O", 0.5411, 0.0165, 0.5236], ["N", 0.7129, 0.3409, 0.7526], ["N", 0.7269, 0.7818, 0.0519], ["O", 0.1829, 0.6259, 0.7891], ["O", 0.0635, 0.4068, 0.939], ["O", 0.1972, 0.647, 0.5292], ["Nb", 0.7649, 0.2231, 0.6509], ["Nb", 0.505, 0.1819, 0.5557], ["Nb", 0.2247, 0.7897, 0.8166], ["Pr", 0.0898, 0.0445, 0.0146], ["N", 0.6954, 0.172, 0.501], ["O", 0.5998, 0.4943, 0.3915], ["O", 0.0844, 0.5149, 0.216], ["O", 0.0824, 0.8036, 0.7038], ["N", 0.2789, 0.3562, 0.2748], ["O", 0.7294, 0.2525, 0.026], ["Nb", 0.4741, 0.8709, 0.456], ["Nb", 0.6894, 0.0229, 0.4011], ["O", 0.1556, 0.0319, 0.623], ["Nb", 0.2848, 0.0268, 0.7155], ["O", 0.1858, 0.2204, 0.0539], ["Pr", 0.4377, 0.5855, 0.9986], ["O", 0.1269, 0.4186, 0.4723], ["O", 0.8591, 0.8919, 0.7998], ["O", 0.5135, 0.2019, 0.9092], ["O", 0.8975, 0.5984, 0.112], ["O", 0.31, 0.2178, 0.8114]]}, "run_times": ["r²SCAN and HSE06 on the channel's crystal in our DFT code (4 atoms): 11 s on 16 vCPUs (Intel Xeon).", "melt, quench and vibrations of the glass with PET-MAD, 6 runs (99 atoms): 1,165 to 1,308 s each on 4 vCPUs (Intel Xeon).", "r²SCAN relaxation of the glass in our DFT code, 6 runs (99 atoms): 450 to 1,407 s each on 16 vCPUs (Intel Xeon).", "levels of the glass in our DFT code, once with HSE06 and twice with dielectric-dependent PBE0, 6 runs (99 atoms): 396 to 777 s each on 16 vCPUs (Intel Xeon).", "melt and quench of the insulator on the channel with PET-MAD, 10 runs (284 atoms): 642 to 2,291 s each on 16 vCPUs (AMD EPYC, Intel Xeon).", "r²SCAN relaxation of the stack in our DFT code, 10 runs (374 atoms): 693 to 1,370 s each on 16 vCPUs (Intel Xeon)."]}